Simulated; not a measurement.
{"formula": "Cs2SO4", "space_group": "Pnma", "property": "the electronic and static permittivities, Born charges and optical vibrations at Γ", "method": {"name": "the dielectric response, starting from the crystal as relaxed in HSEsol", "program": "our DFT code", "run_in": "HSEsol", "as_run": ["Our DFT code calculated the response to a field and the vibrations at Γ by perturbation theory in HSEsol, for the relaxed crystal. The force constants come from a coarser k-mesh than usual, and are corrected by the change that r²SCAN shows between the two."], "by_quantity": ["birefringence: HSEsol, of the electrons alone, at long wavelengths; in size", "refractive index: HSEsol, of the electrons alone, at long wavelengths"], "in_general": "Perturbation theory gives the electronic permittivity and, except in most magnets, the Born charges. Where it can't take the ground state's functional, another stands in. Harmonic vibrations give the ions' part. Against measurements, r²SCAN's electronic permittivity was typically 5% off (HSE06's 2%), at worst 31% high or 66% low, and the top frequency 3%. Across 120 crystals, r²SCAN's static permittivity was typically 4% off below 20, and 21% above. Our DFT code gives the electrons' response and force constants. A repeat uses VASP. Our own scripts take slopes where runs give only forces or Berry phases, impose symmetry and sum rules, find the modes, and apply Gonze and Lee's formulas."}, "notes": ["Our DFT code calculated the response to a field and the vibrations at Γ by perturbation theory in HSEsol, for the relaxed crystal. The force constants come from a coarser k-mesh than usual, and are corrected by the change that r²SCAN shows between the two."], "structure": {"cell": {"a": 8.199, "b": 6.188, "c": 10.861}, "sites": [["Cs", "4c", 0.0115, 0.25, 0.1986], ["Cs", "4c", 0.3272, 0.25, 0.9088], ["S", "4c", 0.2605, 0.25, 0.5824], ["O", "4c", 0.2041, 0.25, 0.4531], ["O", "4c", 0.4396, 0.25, 0.5874], ["O", "8d", 0.1967, 0.0553, 0.6445]], "relaxed_in": "HSEsol", "starting_structure": "a measured one from the Crystallography Open Database"}, "values": {"electronic_permittivity": 2.47, "static_permittivity": 7.3, "refractive_index": 1.571, "birefringence": 0.006, "lowest_optical_vibration_at_Γ_in_cm⁻¹": 37, "highest_vibration_at_Γ_without_the_longitudinal_shift_in_cm⁻¹": 1179, "highest_vibration_at_Γ_with_the_longitudinal_shift_in_cm⁻¹": 1198}, "notes_on_the_results": {"notes": ["Electronic permittivity ε∞, with the ions held: 2.46 along a, 2.48 along b and 2.47 along c, with a mean of 2.47. Well below the gap and above the vibrations, the mean gives a refractive index of 1.571, and the birefringence is 0.006.", "Born charges in e, as means over directions: Cs1 +1.41, Cs2 +1.37, S +3.38, O1 −1.56 (principal values −2.30, −1.21 and −1.15), O2 −1.49 (principal values −2.25, −1.13 and −1.08), O3 −1.55 (principal values −2.35, −1.18 and −1.13).", "Static permittivity, with the ions free and the cell held: 7.04 along a, 7.72 along b and 7.16 along c, with a mean of 7.31. Of the 4.84 that the ions add to the mean, 1.07 comes from the vibration at 103 cm⁻¹ (kinetic energy 55% O, 26% Cs and 19% S), 0.94 from that at 93 cm⁻¹ (63% O, 22% Cs and 14% S) and 0.75 from that at 81 cm⁻¹ (68% O and 23% Cs). The lowest vibration that adds 0.1 or more is at 55 cm⁻¹ (97% Cs), and adds 0.14. The polar vibrations' mean frequency, weighted by what each adds and taken over inverse squares, is 94 cm⁻¹.", "Optical vibrations at Γ, without the longitudinal shift, run from 37 to 1179 cm⁻¹, and number 81. The lowest one's kinetic energy is 78% Cs and 18% O, and the highest one's 54% O and 46% S. With the field that a long polar wave brings, the highest frequency in any direction is 1198 cm⁻¹."]}, "run_times": {"this_calculation": ["Our DFT code, HSEsol DFPT Γ-point phonons with their ground state (28 atoms, 8 k-points): 41 min on 32 vCPUs (Intel Xeon).", "Our DFT code, r²SCAN DFPT Γ-point phonons with their ground state, 2 runs (28 atoms): 44 s (24 k-points) and 50 s (8 k-points) on 16 vCPUs (AMD EPYC).", "Our DFT code, HSEsol single point (28 atoms, 8 k-points): 66 s on 16 vCPUs (Intel Xeon).", "Our DFT code, HSEsol DFPT permittivity and Born charges with their ground state (28 atoms, 8 k-points): 5.3 min on 32 vCPUs (AMD EPYC).", "Together these used 25 vCPU-hours."]}}